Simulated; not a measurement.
{"formula": "SrPbIn2I6", "space_group": "R3", "property": "orbital make-up of the electronic states", "method": {"name": "r²SCAN+rVV10, with Löwdin's projections of the states", "program": "our DFT code", "known_error": "In our tests on 61 crystals, our DFT code and VASP agreed within 0.05 eV on a centre and 1 point on a share nine times in ten, but another choice of orbitals often changes a share by 10 to 60% of itself, and typically moves a centre by 0.1 eV, or by 0.3 for an early metal's d and 0.7 for a metal's p."}, "notes": ["Our DFT code projects the states on free atoms' orbitals, made orthogonal by Löwdin's method, and our own script averages over energy, so counts and shares are approximate.", "A shell's centre is the mean energy of the middle 80% of its filled states, over all its element's atoms, and its marks are the means around their 10% and 90% points. Its count includes its share of the bonds, so a formally empty shell has one too.", "Energies are from the valence-band top, and states are counted down to −17 eV. A shell may have gaps between its marks, so its centre is a mean and needn't be a level. Weight in a distant band can pull a mark far out, and the centre too.", "The shares of the highest filled and the lowest empty state are means over any states that are degenerate with them. Those within 0.3 eV can differ, since a flatter band nearby can outweigh that state.", "The rest of the states lies in shells that aren't named, such as most elements' outer s, or in no orbital, as between the atoms. Most metals' empty p shells aren't projected on, so their neighbours' counts and shares take in part of that weight.", "The empty d shell of Sr is projected on for the shares, and not for the counts.", "The d shell of Sr is wide enough to take in part of the neighbours' states, so its weight in the filled states can be too high.", "These states are calculated without spin–orbit coupling, which would split I 5p, In 5p and Pb 6p.", "The remaining notes are on the crystal's structure and ground state.", "Without spin–orbit coupling, the gap in r²SCAN+rVV10 of a halide of Tl or Pb is typically about 10% too narrow.", "With spin–orbit coupling a gap in r²SCAN+rVV10 is usually too narrow, so it needn't be nearer the real one than the gap without."], "values": {"filled_shells": {"Pb 6s": {"electrons_per_atom": 2.0, "centre_eV": -7.53, "lower_mark_eV": -9.2, "upper_mark_eV": -2.1}, "Pb 6p": {"electrons_per_atom": 1.5, "centre_eV": null, "lower_mark_eV": null, "upper_mark_eV": -2.3}, "In 5s": {"electrons_per_atom": 2.0, "centre_eV": -2.68, "lower_mark_eV": -4.4, "upper_mark_eV": -0.3}, "In 5p": {"electrons_per_atom": 1.0, "centre_eV": null, "lower_mark_eV": null, "upper_mark_eV": -1.6}, "I 5p": {"electrons_per_atom": 5.4, "centre_eV": -2.04, "lower_mark_eV": -3.4, "upper_mark_eV": -1.0}}, "shares_within_0.3_eV_of_the_valence_band_top_percent": {"I 5p": 53, "In 5s": 40, "Sr 4d": 2, "In 5p": 2, "Pb 6p": 1, "the rest": 2}, "shares_within_0.3_eV_of_the_conduction_band_bottom_percent": {"Pb 6p": 48, "In 5p": 21, "I 5p": 10, "Sr 4d": 7, "the rest": 14}, "shares_of_the_highest_filled_state_percent": {"I 5p": 50, "In 5s": 41, "In 5p": 4, "Sr 4d": 2, "Pb 6p": 2, "the rest": 2}, "shares_of_the_lowest_empty_state_percent": {"Pb 6p": 47, "In 5p": 29, "I 5p": 7, "In 5s": 1, "the rest": 16}}, "structure": {"cell": {"a": 8.556, "c": 21.548}, "sites": [["Sr", "3a", 0, 0, 0], ["Pb", "3a", 0, 0, 0.4988], ["In", "3a", 0, 0, 0.2959], ["In", "3a", 0, 0, 0.7965], ["I", "9b", 0.053, 0.349, 0.5721], ["I", "9b", 0.0554, 0.6992, 0.0719]], "relaxed_in": "r²SCAN+rVV10", "starting_structure": "a calculated one from the Alexandria database"}, "ground_state": {"method": "r²SCAN+rVV10", "program": "our DFT code", "energy_above_hull_meV_per_atom": 68, "magnetic_order": "none"}, "notes_on_the_results": {"notes": ["Part of Pb 6p lies far down, among the s bands, which pull its lower mark down to −12.1 eV, and can pull its centre too, which comes out at −3.97 eV, so neither is given as a value.", "Part of In 5p lies far down, among the s bands, which pull its lower mark down to −12.3 eV, and can pull its centre too, which comes out at −3.60 eV, so neither is given as a value."]}, "run_times": {"this_property": ["Our DFT code, r²SCAN+rVV10 single point with density of states, 2 runs (10 atoms, 4×4×4 k-mesh, 8×8×8 k-mesh for the density of states): 62 s to 3.8 min each on 16 vCPUs (Intel Xeon).", "Of these, the runs added for the analysis of the shells (methods run: r²SCAN+rVV10) used 61 vCPU-minutes.", "Of these, the runs added for the analysis of the band edges (methods run: r²SCAN+rVV10) used 17 vCPU-minutes.", "A calculation may also rest on runs that weren't added for it."]}}